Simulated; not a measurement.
{"formula": "FrAuPo", "space_group": "Pmma", "property": "spin–orbit splittings at the band edges", "method": {"name": "r²SCAN with spin–orbit coupling", "program": "dft", "known_error": "In our tests on 11 semiconductors with no atom heavier than tellurium, r²SCAN's split-off energies were typically 5% under the measured ones (in Carrier and Wei, arXiv:cond-mat/0403409), while its gaps are usually too narrow, and its spin splittings have had only one test against measurement (Sakano et al., arXiv:1205.3005)."}, "notes": ["The bands, and so the gap, were made self-consistent with spin–orbit coupling, with no atom moved.", "The crystal has an inversion, which with time reversal keeps every level twofold, so no band's spins are split.", "Coordinates of k are in the reciprocal axes of the conventional cell.", "The remaining notes are on the crystal's structure and ground state.", "Nearly all the compounds of Fr and Po from which the hull is built are copies of like elements' compounds, so a missing competing phase is likelier than usual.", "The ground state's two gaps alone don't show whether spin–orbit coupling has inverted the bands.", "Without spin–orbit coupling, the gap in r²SCAN+rVV10 of a compound of Pb, Bi or Po can be far wider than the real one, as it is in PbTe and Bi₂Te₃.", "With spin–orbit coupling a gap in r²SCAN+rVV10 is usually too narrow, unless the bands are inverted, so it needn't be nearer the real one than the gap without."], "values": {"r²SCAN_gap_without_the_coupling_eV": 1.28, "r²SCAN_gap_with_the_coupling_eV": 1.03, "valence_top_at": "zone-boundary point k = (0, 0, 0.5)", "conduction_bottom_at": "near k = (0, 0, 0.1)", "valence_spin_splitting_meV": 0, "valence_spin_splitting_coefficient_α_eV_Å": 0, "conduction_spin_splitting_meV": 0, "conduction_spin_splitting_coefficient_α_eV_Å": 0}, "structure": {"cell": {"a": 6.091, "b": 5.607, "c": 7.328}, "sites": [["Fr", "2e", 0.25, 0, 0.2695], ["Au", "2b", 0, 0.5, 0], ["Po", "2f", 0.25, 0.5, 0.6938]], "relaxed_in": "r²SCAN+rVV10", "starting_structure": "a guess, made by putting other elements into another crystal's structure, with its cell estimated from like compounds, by learned potentials and a fit to DFT's volumes"}, "ground_state": {"method": "r²SCAN+rVV10", "program": "dft", "energy_above_hull_meV_per_atom": 0, "magnetic_order": "none"}, "notes_on_the_results": {"notes": ["Without the coupling, neither edge is a threefold level that lies clear of the other bands, so no split-off energy is given."]}, "run_times": {"this_property": ["r²SCAN single point, 2 runs (6 atoms): 17 s (36 k-points) and 28 s (160 k-points) on 4 vCPUs (Intel Xeon).", "r²SCAN single point with band energies, 3 runs (6 atoms, 36 k-points): from 12 s (bands at 7 k-points) to 33 s (bands at 72 k-points) on 4 vCPUs (Intel Xeon), summing to 60 s.", "r²SCAN+SOC single point with band energies (6 atoms, 36 k-points, with a search for the band edges over many further k-points): 3.0 min on 16 vCPUs (Intel Xeon).", "Together these used 55 vCPU-minutes."]}}